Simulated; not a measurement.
{"formula": "CrPdAs", "space_group": "P-62m", "property": "electric field gradients and quadrupole couplings", "method": {"name": "r²SCAN", "program": "dft", "known_error": "In our tests on 74 crystals, none a known magnet or with a U, 83 quadrupole couplings lay typically 10% from the measured ones, but small ones can be far off, and in four salts with nearly degenerate d orbitals Fe's Mössbauer splittings were mostly 1.6 to 3 times too large."}, "notes": ["The gradients are for atoms at rest. Vzz is the tensor's principal value of largest size. A coupling is the size of eQVzz/h, for the isotope's tabulated quadrupole moment Q (Stone, IAEA, INDC(NDS)-0833, 2021). A site's number counts its element's sites in the structure's order.", "The gradients are those of the magnetic state, whose order, uneven filling of the orbitals or slight distortion can give a site a gradient or an asymmetry that the structure's symmetry forbids. Where it makes a site's atoms differ, the largest is given. An NQR line leaves out the hyperfine field of that order, which would split it.", "The remaining notes are on the crystal's structure and ground state.", "r²SCAN puts the magnetic metals Cr, Fe and Co too low in energy beside many of their compounds, so one that has been made can seem unstable, most of all where that element is among its competing phases.", "r²SCAN can give a metal moments that are too large, or that the real one lacks, and can choose the wrong order.", "r²SCAN's large moments on Cr made several metals' volumes over 5% too large in our tests."], "caution": "Some of these results are doubtful; see the notes after them.", "structure": {"cell": {"a": 6.629, "c": 3.684}, "sites": [["Cr", "3f", 0.2707, 0, 0], ["Pd", "3g", 0.6146, 0, 0.5], ["As", "1b", 0, 0, 0.5], ["As", "2c", "1/3", "2/3", 0]], "relaxed_in": "r²SCAN", "starting_structure": "a calculated one from the Open Quantum Materials Database"}, "values": {"sites": {"Cr": {"Vzz_1e21_V_per_m2": 0.67, "asymmetry": 0.79, "isotope": "53Cr", "quadrupole_coupling_size_MHz": 2.42, "highest_NQR_line_MHz": 1.33}, "Pd": {"Vzz_1e21_V_per_m2": null}, "As1": {"Vzz_1e21_V_per_m2": -6.76, "asymmetry": 0.0, "Vzz_axis": "along c", "isotope": "75As", "quadrupole_coupling_size_MHz": 50.8, "highest_NQR_line_MHz": 25.4}, "As2": {"Vzz_1e21_V_per_m2": 14.6, "asymmetry": 0.0, "Vzz_axis": "along c", "isotope": "75As", "quadrupole_coupling_size_MHz": 110, "highest_NQR_line_MHz": 55.1}}}, "ground_state": {"method": "r²SCAN", "program": "dft", "energy_above_hull_meV_per_atom": 63, "magnetic_order": "ferromagnetic"}, "notes_on_the_results": {"notes": ["In 10²¹ V/m², Vzz comes out as −0.98 (asymmetry 0.16) at Pd. That isn't given as a value, since it's what is left of large parts that cancel, on which our codes have disagreed.", "By Löwdin's projections, As1's p orbital along the axis of Vzz holds 1.34 electrons, and the two across it 1.29 each on average; As2's p orbital along the axis of Vzz holds 1.17 electrons, and the two across it 1.30 each on average. These counts move charge from anions to cations, so they compare only between sites with like neighbours, and to about 0.03 electron. In our tests an imbalance of under 0.2 electron followed the gradient poorly.", "At Cr, a coarser mesh of k-points may change the gradient by up to a quarter, or by 0.04 × 10²¹ V/m² where it is small.", "The remaining notes are on the crystal's structure and ground state.", "Another structure of this formula, one from the Materials Project in space group P-62m too but with its atoms arranged differently, lies 62 meV per atom below the crystal."]}, "run_times": {"this_property": ["r²SCAN single point with electric field gradients, 2 runs (9 atoms, spin-polarised): 47 s (1,700 k-points) and 2.1 min (3,234 k-points) on 16 vCPUs (Intel Xeon).", "r²SCAN single point (9 atoms, 896 k-points, spin-polarised): 2.4 min on 4 vCPUs (Intel Xeon).", "Together these used 55 vCPU-minutes."]}}